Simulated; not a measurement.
{"material": "amorphous Zn₇₂In₂₈ oxide", "family": "amorphous oxide semiconductors", "design": {"base": "Zn", "second": "In", "second_percent": 28, "third": null, "third_percent": 0, "fourth": null, "fourth_percent": 0}, "nominal_atomic_percent": {"In": 13.08, "O": 53.27, "Zn": 33.64}, "method": "One cell of this glass, which learned potentials quenched from the melt and DFT then relaxed. One cell's values scatter about the glass's. Springs kept the hot anions from pairing. So fast a quench leaves more disorder than a real glass has, and the composition may really crystallise or unmix. VASP then calculated the cells in r²SCAN+rVV10 at one k-point, without spin. A cell counts as relaxed if no force is over 0.15 eV/Å. A learned potential proposes how the ions follow a strain or a field, and directions in which it slides are pinned. That can leave one cell's modulus a fifth too high. The moduli are Voigt's averages, an upper bound. Neighbours are counted within 1.32 times the cation's usual distance to its three nearest anions, and their means are over the cations. The mean bond length averages each kind of bond's median. The formation energy is from the elements' crystals and molecules, whose runs had their own cutoff and k-meshes, with no correction. The electrons' responses are plain r²SCAN's. ε∞ is from our DFT code, by perturbation theory on a 3×3×3 mesh, with the cells as VASP had relaxed them. The ions' part of κ is VASP's, with Born charges from a finite field at one k-point. The spectrum is VASP's, of independent electrons on a 3×3×3 mesh, with the empty bands raised by HSE06's shift. Tauc's line is fitted where α is 30,000 to 200,000 per cm, and no gap is given where it ends well below the cells' lowest transitions. The index is at 633 nm, from our DFT code's ε∞, with that spectrum's dispersion.", "check_against_measurements": {"summary": "Against measurements on dense films and bulk glasses of oxides and oxynitrides, this method's mean error, and its root-mean-square error in a change, were: density 1% low and 5% (45 cases); Young's modulus 18% low and 21% (29 cases); index 1% high and 3% (34 cases); dielectric constant κ 3% low and 37% (76 cases); Tauc gap 13% low and 23% (31 cases, and 1 with no value). Over amorphous materials of all sorts, they were 1% high and 2% for 50 bond lengths, and 1% high and 13% for 53 coordination numbers. No formation energy or thermal conductivity was compared. Those cases had ε∞ from VASP's finite field at one k-point, so the index and κ with our DFT code's ε∞ haven't been compared with measurements.", "properties": {"density": {"bar": "met", "least_change_taken_as_resolved": "12%"}, "Young's modulus": {"bar": "missed, with an error in a change of 21% (23% among films), against a bar of 11% and 64% for predicting no change", "least_change_taken_as_resolved": "26%"}, "refractive index": {"bar": "missed, with an error in a change of 4.1% among films, against a bar of 3.5% and 19% for predicting no change", "least_change_taken_as_resolved": "7%"}, "dielectric constant κ": {"bar": "missed, with an error in a change of 37% (45% among films), against a bar of 15% and 90% for predicting no change", "least_change_taken_as_resolved": "57%"}, "mean bond length": {"bar": "missed, with an error in a change of 2.7% among films, against a bar of 2% and 22% for predicting no change", "least_change_taken_as_resolved": "4%"}, "mean coordination number": {"bar": "missed, with an error in a change of 13% (15% among films), against a bar of 10% and 69% for predicting no change", "least_change_taken_as_resolved": "17%"}}}, "atoms_in_the_cell": {"In": 14, "O": 55, "Zn": 34}, "density_g_per_cm3": 6.128, "youngs_modulus_gpa": 106.596, "mean_coordination": 4.521, "mean_bond_length_angstrom": 2.042, "formation_energy_ev_per_atom": -1.617, "static_dielectric_constant": 14.087, "refractive_index": 2.256, "bulk_modulus_gpa": 113.394, "shear_modulus_gpa": 39.676, "electronic_dielectric_constant": 4.582, "hse06_gap_between_levels_at_gamma_ev": 2.127, "failures": [], "structure_from_the_learned_potential": {"cubic_cell_side_angstrom": 10.875, "positions_angstrom": {"In": [[9.401, 4.99, 2.414], [1.31, 7.945, 0.436], [5.828, 7.961, 8.419], [5.086, 0.312, 2.66], [10.831, 8.141, 8.359], [8.816, 7.509, 5.679], [5.788, 9.558, 5.674], [10.076, 1.685, 0.134], [4.018, 1.866, 10.718], [3.186, 6.725, 6.063], [10.098, 9.651, 2.915], [4.308, 7.507, 2.975], [1.614, 4.404, 1.296], [8.424, 10.868, 8.042]], "O": [[0.379, 4.701, 8.933], [6.803, 1.195, 8.931], [5.336, 6.336, 9.905], [6.738, 1.099, 3.763], [4.95, 6.041, 4.628], [5.49, 3.48, 10.514], [9.184, 3.099, 3.375], [6.792, 4.144, 2.166], [10.566, 8.301, 4.645], [3.509, 8.118, 1.088], [2.039, 10.217, 6.376], [4.416, 8.29, 6.694], [2.503, 3.312, 10.556], [6.149, 7.008, 2.121], [8.913, 10.607, 10.104], [4.443, 9.377, 9.107], [2.687, 7.881, 4.268], [8.134, 1.5, 6.461], [4.011, 3.105, 4.862], [1.009, 8.988, 2.148], [5.545, 3.678, 7.422], [3.537, 5.325, 7.719], [7.565, 7.725, 9.715], [1.748, 7.397, 7.522], [9.644, 6.654, 7.405], [8.533, 9.042, 1.773], [10.13, 0.278, 4.441], [8.437, 5.466, 0.517], [4.307, 2.215, 2.013], [6.942, 6.738, 6.96], [6.872, 3.829, 5.065], [6.738, 9.705, 7.523], [8.222, 4.254, 8.769], [10.532, 3.751, 0.777], [3.578, 5.226, 2.015], [2.967, 0.253, 3.393], [1.336, 3.121, 3.354], [2.038, 6.104, 10.657], [7.719, 9.155, 4.765], [2.798, 0.18, 0.352], [8.348, 6.37, 3.863], [9.814, 9.546, 7.194], [10.808, 0.66, 1.803], [10.176, 4.042, 5.859], [3.47, 1.104, 8.735], [10.342, 7.435, 10.318], [5.547, 0.043, 0.648], [0.402, 5.973, 2.283], [4.857, 0.608, 6.173], [0.304, 1.457, 9.3], [8.087, 2.095, 0.668], [1.985, 5.426, 4.924], [5.039, 9.371, 3.732], [1.45, 9.2, 9.5], [1.94, 2.749, 6.91]], "Zn": [[8.061, 6.215, 8.546], [5.025, 3.976, 1.533], [4.161, 9.626, 0.089], [2.886, 9.732, 4.673], [1.951, 5.818, 8.723], [10.148, 5.355, 10.41], [7.2, 2.782, 7.91], [6.873, 6.666, 0.368], [2.918, 1.043, 6.802], [8.649, 3.156, 5.306], [1.413, 2.998, 8.904], [6.12, 5.18, 6.245], [8.208, 0.284, 4.881], [9.944, 4.617, 7.579], [3.564, 4.759, 3.945], [6.635, 5.345, 3.654], [5.237, 0.23, 8.224], [1.742, 0.232, 9.578], [1.76, 10.779, 1.889], [0.185, 9.979, 5.776], [3.885, 6.38, 0.252], [5.747, 2.192, 5.264], [8.885, 8.755, 10.764], [7.214, 0.529, 10.757], [3.667, 3.605, 6.763], [0.962, 6.969, 3.849], [1.082, 3.752, 5.335], [4.931, 4.623, 9.039], [10.699, 1.906, 3.309], [7.476, 8.082, 3.034], [2.976, 2.176, 3.486], [2.858, 9.032, 7.947], [7.477, 3.813, 10.765], [7.541, 2.413, 2.558]]}}, "structure_relaxed_by_dft": {"cubic_cell_side_angstrom": 10.847, "positions_angstrom": {"In": [[9.352, 4.981, 2.396], [1.293, 7.904, 0.45], [5.816, 7.953, 8.394], [5.069, 0.303, 2.66], [10.803, 8.118, 8.34], [8.791, 7.495, 5.674], [5.768, 9.538, 5.652], [10.046, 1.676, 0.123], [4.026, 1.861, 10.698], [3.173, 6.709, 6.047], [10.066, 9.633, 2.912], [4.281, 7.473, 2.956], [1.605, 4.38, 1.306], [8.412, 0.001, 8.028]], "O": [[0.385, 4.675, 8.904], [6.787, 1.192, 8.92], [5.326, 6.325, 9.866], [6.719, 1.084, 3.761], [4.934, 6.031, 4.632], [5.473, 3.477, 10.498], [9.165, 3.093, 3.358], [6.803, 4.147, 2.169], [10.531, 8.288, 4.635], [3.483, 8.086, 1.082], [2.031, 10.188, 6.371], [4.408, 8.268, 6.674], [2.494, 3.286, 10.548], [6.125, 6.989, 2.115], [8.91, 10.588, 10.081], [4.431, 9.363, 9.082], [2.677, 7.857, 4.253], [8.128, 1.502, 6.451], [4.004, 3.09, 4.853], [1.0, 8.952, 2.156], [5.53, 3.648, 7.403], [3.536, 5.309, 7.696], [7.542, 7.729, 9.687], [1.744, 7.379, 7.5], [9.625, 6.631, 7.39], [8.493, 9.045, 1.769], [10.115, 0.295, 4.434], [8.409, 5.46, 0.497], [4.317, 2.21, 2.019], [6.931, 6.728, 6.945], [6.859, 3.828, 5.061], [6.728, 9.689, 7.496], [8.211, 4.235, 8.742], [10.497, 3.729, 0.774], [3.575, 5.23, 2.016], [2.953, 0.245, 3.392], [1.347, 3.134, 3.308], [2.021, 6.068, 10.636], [7.697, 9.134, 4.757], [2.788, 0.195, 0.352], [8.335, 6.36, 3.856], [9.773, 9.508, 7.175], [10.769, 0.648, 1.791], [10.152, 4.044, 5.824], [3.461, 1.13, 8.714], [10.311, 7.405, 10.292], [5.526, 0.034, 0.65], [0.39, 5.962, 2.259], [4.841, 0.607, 6.146], [0.278, 1.452, 9.244], [8.06, 2.082, 0.665], [1.977, 5.415, 4.907], [5.03, 9.332, 3.709], [1.439, 9.178, 9.488], [1.928, 2.737, 6.879]], "Zn": [[8.047, 6.199, 8.542], [5.03, 3.979, 1.549], [4.13, 9.594, 0.09], [2.872, 9.697, 4.669], [1.95, 5.798, 8.702], [10.13, 5.331, 10.38], [7.196, 2.766, 7.876], [6.852, 6.658, 0.365], [2.912, 1.04, 6.774], [8.632, 3.138, 5.281], [1.425, 2.981, 8.874], [6.101, 5.17, 6.244], [8.192, 0.278, 4.872], [9.927, 4.603, 7.55], [3.556, 4.737, 3.938], [6.615, 5.347, 3.658], [5.223, 0.238, 8.2], [1.725, 0.239, 9.547], [1.749, 10.746, 1.884], [0.184, 9.955, 5.767], [3.872, 6.353, 0.23], [5.742, 2.193, 5.253], [8.872, 8.734, 10.742], [7.194, 0.503, 10.74], [3.66, 3.583, 6.753], [0.948, 6.961, 3.826], [1.084, 3.743, 5.312], [4.927, 4.605, 9.012], [10.68, 1.907, 3.291], [7.44, 8.074, 3.031], [2.969, 2.159, 3.485], [2.85, 9.012, 7.934], [7.465, 3.796, 10.729], [7.521, 2.396, 2.552]]}}, "run_times": ["melt and quench on the learned potential PET-MAD-S 1.6, 2 runs (103 atoms): 2,252 to 2,582 s each on 16 vCPUs (Intel Xeon).", "r²SCAN response to a field in our DFT code, 4 runs (96 to 105 atoms): 32 to 37 s each on one H100."]}